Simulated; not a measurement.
{"formula": "Gd2W4O15", "space_group": "P2_1/c", "property": "electronic permittivity and Born charges", "method": {"name": "HSE06 perturbation theory, with the ions held, on the structure from r²SCAN, in its magnetic order", "program": "dft", "known_error": "In our tests of HSE06 on 15 magnetic insulators, beside four in which it gave no value or didn't finish, the electronic permittivity was typically 6% from the measured one, and no crystal's mean error was much over 10%, except in two compounds of Eu, whose values were 20 and 51% too high."}, "notes": ["The indices and the reflectance, at normal incidence, hold well below the gap and above the vibrations, and the polarisability is by Clausius and Mossotti's relation. A single permittivity is a mean over directions, and the single index and the reflectance follow from the mean electronic permittivity. The principal indices are listed lowest first, and the birefringence is their spread.", "Tensors have x along a and y in the plane of a and b, and a Born tensor is that of the atom at its site's listed position, with a row for each direction of the field. An element's sites are numbered in the structure's order.", "The structure's stability wasn't tested in HSE06.", "The values leave out spin–orbit coupling.", "The remaining notes are on the crystal's structure and ground state.", "In a wide-gap oxide of Ti, V, Nb, Ta, Mo or W, the gap in r²SCAN is typically 0 to 15% below the measured edge of absorption, by our tests.", "r²SCAN can choose the wrong magnetic order, or give one to a crystal that really has none."], "caution": "The crystal's structure or ground state is in some doubt; see the notes after the results.", "values": {"electronic_permittivity": 3.17, "refractive_index": 1.78, "principal_refractive_indices": [1.748, 1.795, 1.797], "birefringence": 0.049, "reflectance_below_the_gap": 0.079, "electronic_polarisability_Å3_per_formula_unit": 34.4, "electronic_permittivity_tensor": [[3.18, 0, -0.07], [0, 3.23, 0], [-0.07, 0, 3.1]], "born_charges_e": [{"site": "Gd", "mean": 4.81, "tensor": [[4.68, -0.32, 0.01], [0.15, 5.26, -0.27], [-0.92, -0.14, 4.5]]}, {"site": "W1", "mean": 4.89, "tensor": [[5.75, 0.28, -0.37], [-0.54, 4.54, 0.28], [0.63, 0.79, 4.39]]}, {"site": "W2", "mean": 4.19, "tensor": [[3.79, -0.26, -0.12], [0.09, 4.39, -0.35], [-0.06, 0.07, 4.38]]}, {"site": "O1", "mean": -2.24, "tensor": [[-1.04, -0.1, -0.42], [-0.24, -1.77, -2.24], [-0.84, -2.09, -3.89]]}, {"site": "O2", "mean": -1.75, "tensor": [[-2.41, -0.72, 0.96], [-0.61, -1.08, 0.73], [0.79, 0.62, -1.75]]}, {"site": "O3", "mean": -1.83, "tensor": [[-1.14, 0.72, -0.29], [0.31, -3.6, 0.26], [-0.19, 0.62, -0.74]]}, {"site": "O4", "mean": -2.03, "tensor": [[-2.25, -0.67, -0.62], [-0.9, -2.07, -1.34], [-0.61, -1.09, -1.77]]}, {"site": "O5", "mean": -1.8, "tensor": [[-1.41, -0.69, 0.7], [-0.93, -2.04, 1.34], [1.0, 1.28, -1.95]]}, {"site": "O6", "mean": -1.85, "tensor": [[-3.52, 0.64, -0.44], [0.74, -1.01, 0.18], [-0.57, 0.14, -1.03]]}, {"site": "O7", "mean": -1.71, "tensor": [[-1.27, -0.46, -0.59], [-0.67, -1.62, -1.02], [-0.87, -1.01, -2.24]]}, {"site": "O8", "mean": -1.8, "tensor": [[-1.68, -0.85, 0.96], [-1.02, -1.88, 1.03], [1.22, 1.23, -1.85]]}]}, "structure": {"cell": {"a": 6.79, "b": 9.753, "c": 10.765, "beta": 105.64}, "sites": [["Gd", "4e", 0.2893, 0.0239, 0.7234], ["W", "4e", 0.1137, 0.0971, 0.1534], ["W", "4e", 0.4172, 0.7456, 0.9887], ["O", "2a", 0, 0, 0], ["O", "4e", 0.0567, 0.03, 0.2919], ["O", "4e", 0.1104, 0.2227, 0.6469], ["O", "4e", 0.2463, 0.6336, 0.3862], ["O", "4e", 0.2833, 0.6546, 0.0824], ["O", "4e", 0.3749, 0.0584, 0.1783], ["O", "4e", 0.3789, 0.1664, 0.9031], ["O", "4e", 0.4837, 0.1296, 0.6049]], "relaxed_in": "r²SCAN", "starting_structure": "a calculated one from the Materials Project"}, "ground_state": {"method": "r²SCAN", "program": "dft", "energy_above_hull_meV_per_atom": 24, "magnetic_order": "antiferromagnetic", "kind_of_order_is_decided_in_this_method": false}, "notes_on_the_results": {"notes": ["The remaining notes are on the crystal's structure and ground state.", "The magnetic order is undecided, since the lowest states are too close to rank with confidence."]}, "run_times": {"this_property": ["HSE06 single point (42 atoms, 4 k-points, spin-polarised): 79 s on 16 vCPUs (Intel Xeon 6975P-C).", "HSE06 DFPT permittivity and Born charges with their ground state (42 atoms, 4 k-points, further k-points of its own for the field's response, spin-polarised): 7.8 min on 32 vCPUs (AMD EPYC).", "Together these used 4.5 vCPU-hours."]}}